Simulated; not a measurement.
{"formula": "Ta6WFe", "space_group": "I4/mmm", "property": "electric field gradients and quadrupole couplings", "method": {"name": "r²SCAN", "program": "dft", "known_error": "In our tests on 74 crystals, none a known magnet or with a U, 83 quadrupole couplings lay typically 10% from the measured ones, but small ones can be far off, and in four salts with nearly degenerate d orbitals Fe's Mössbauer splittings were mostly 1.6 to 3 times too large."}, "notes": ["The gradients are for atoms at rest. Vzz is the tensor's principal value of largest size. A coupling is the size of eQVzz/h, for the isotope's tabulated quadrupole moment Q (Stone, IAEA, INDC(NDS)-0833, 2021). A site's number counts its element's sites in the structure's order.", "Spin–orbit coupling is left out, which can move the gradients at and beside Ta and W. In our tests it moved some heavy elements' by next to nothing, and Bi's in Bi₂Se₃ by over half.", "We haven't compared a gradient at W with measurement, so the known error doesn't cover it.", "The gradients are those of the magnetic state, whose order, uneven filling of the orbitals or slight distortion can give a site a gradient or an asymmetry that the structure's symmetry forbids. Where it makes a site's atoms differ, the largest is given. An NQR line leaves out the hyperfine field of that order, which would split it.", "The remaining notes are on the crystal's structure and ground state.", "r²SCAN puts the magnetic metals Cr, Fe and Co too low in energy beside many of their compounds, so one that has been made can seem unstable, most of all where that element is among its competing phases.", "r²SCAN can give a metal moments that are too large, or that the real one lacks, and can choose the wrong order."], "caution": "Some of these results are doubtful; see the notes after them.", "values": {"sites": {"Ta1": {"Vzz_1e21_V_per_m2": 9.51, "asymmetry": 0.06, "Vzz_axis": "along c", "isotope": "181Ta", "quadrupole_coupling_size_MHz": 729, "highest_NQR_line_MHz": 156}, "Ta2": {"Vzz_1e21_V_per_m2": -4.29, "asymmetry": 0.53, "Vzz_axis": "at right angles to c", "isotope": "181Ta", "quadrupole_coupling_size_MHz": 329, "highest_NQR_line_MHz": 68.4}, "W": {"Vzz_1e21_V_per_m2": -19.9, "asymmetry": 0.01}, "Fe": {"Vzz_1e21_V_per_m2": null}}}, "structure": {"cell": {"a": 4.521, "c": 13.215}, "sites": [["Ta", "4e", 0, 0, 0.2487], ["Ta", "8g", 0, 0.5, 0.1182], ["W", "2a", 0, 0, 0], ["Fe", "2b", 0, 0, 0.5]], "relaxed_in": "r²SCAN", "starting_structure": "a guess, made by putting other elements into a known structure and scaling its cell"}, "ground_state": {"method": "r²SCAN", "program": "dft", "energy_above_hull_meV_per_atom": 44, "magnetic_order": "antiferromagnetic", "kind_of_order_is_decided_in_this_method": false}, "notes_on_the_results": {"notes": ["In 10²¹ V/m², Vzz comes out as −0.28 (asymmetry 0.54) at Fe. That isn't given as a value, since it changes much with the k-points.", "By Löwdin's projections, Ta1's d orbitals hold 4.13 electrons, and dxy + dx²−y² − (dxz + dyz)/2 − dz² is −0.04, with z along the axis of Vzz; Ta2's d orbitals hold 4.10 electrons, and dxy + dx²−y² − (dxz + dyz)/2 − dz² is −0.06, with z along the axis of Vzz. These counts move charge from anions to cations, so they compare only between sites with like neighbours, and to about 0.03 electron. A positive imbalance makes Vzz more positive, but uneven p orbitals, which aren't counted, often outweigh it.", "At W, a coarser mesh of k-points may change the gradient by up to a quarter, or by 0.04 × 10²¹ V/m² where it is small.", "The remaining notes are on the crystal's structure and ground state.", "The magnetic order is undecided, since the lowest states are too close to rank with confidence."]}, "run_times": {"this_property": ["r²SCAN single point with electric field gradients, 2 runs (16 atoms, spin-polarised): 36 s (320 k-points) and 68 s (720 k-points) on 16 vCPUs (AMD EPYC).", "r²SCAN single point (16 atoms, 400 k-points, spin-polarised): 57 s on 16 vCPUs (AMD EPYC).", "Together these used 43 vCPU-minutes."]}}